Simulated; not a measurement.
{"formula": "La2Ir3AuSn4", "space_group": "P-4m2", "property": "optical response and colour of a metal", "method": {"name": "r²SCAN", "program": "dft", "known_error": "In our tests on 21 metals, its reflectance near 633 nm missed the measured one by 4 percentage points in the median, but by 19 to 28 in copper, TiN and AuAl₂, and in an earlier test by 38 in VN."}, "notes": ["The spectrum is that of independent particles, without local fields or spin–orbit coupling. The free electrons' damping isn't calculated, but taken as 0.1 eV. The transitions between bands are smeared by 0.1 eV, and their lifetimes, which would smooth peaks and dips, are left out.", "A reflectance is a flat surface's at normal incidence, and the colour is that of its mirror reflection in daylight. They and ε are means over polarisations. The film is free-standing and has that mean ε, and the sunlight is AM1.5G. The sphere is far smaller than the wavelength, and a value for a range is a mean over photon energy.", "r²SCAN misplaces the f levels of La, so the transitions from or to them are unreliable.", "The lowest plasmon is taken as the first energy at which ε₁ rises through zero with an ε₂ under 2, or under 5 if that zero is sharp. The strongest peak of energy loss can lie far higher. Over 8 eV ε₁ often grazes zero, so the plasmon can be many eV wide, and another zero could have counted. Its energy hasn't been tested against measurement."], "values": {"unscreened_plasma_energy_of_free_electrons_eV": 3.87, "least_unscreened_plasma_energy_over_polarisations_eV": 1.93, "polarisation_of_plasmon_and_onset": "across c", "lowest_plasmon_eV": 13.97, "interband_onset_eV": null, "reflectance_percent": {"450 nm": 41, "550 nm": 45, "633 nm": 48, "650 nm": 48}, "permittivity_at_633_nm": {"ε1": -0.8, "ε2": 13}, "interband_ε2": {"0.5 eV": 71, "0.75 eV": 53, "1 eV": 33, "1.25 eV": 25, "1.5 eV": 14, "2 eV": 13, "3 eV": 8.9, "5 eV": 8.1}, "plasmonic_quality_−ε1/ε2_at_633_nm": 0.06, "colour_CIELAB": {"L*": 73, "a*": 0, "b*": 5, "C*": 5}, "sunlight_absorbed_by_an_opaque_piece_percent": 43, "daylight_through_a_10_nm_film_percent": 35, "width_of_hyperbolic_range_eV": 0.0, "absorption_of_a_small_sphere_in_water_um2_per_um3": {"400 to 700 nm": 21, "700 to 1350 nm": 7.3}, "mean_interband_ε2_from_800_to_2500_nm": 37}, "structure": {"cell": {"a": 4.578, "c": 10.762}, "sites": [["La", "2g", 0, 0.5, 0.254], ["Ir", "1a", 0, 0, 0], ["Ir", "2g", 0, 0.5, 0.6273], ["Au", "1b", 0.5, 0.5, 0], ["Sn", "1c", 0.5, 0.5, 0.5], ["Sn", "1d", 0, 0, 0.5], ["Sn", "2g", 0, 0.5, 0.8665]], "relaxed_in": "r²SCAN", "starting_structure": "a calculated one from the Alexandria database"}, "ground_state": {"method": "r²SCAN", "program": "dft", "energy_above_hull_meV_per_atom": 47, "magnetic_order": "none"}, "notes_on_the_results": {"notes": ["The free electrons' plasma energy is 3.87 eV (4.5 across c and 1.9 along c). The plasmon is given for light polarised across c, where the crystal conducts best. That polarisation's ε₁ first rises through zero at 1.95 eV, but with an ε₂ of 13 that is too damped to count as a plasmon. The lowest zero that is sharp, or has little loss, is the plasmon at 13.97 eV.", "For light polarised across c, the ε₂ of the transitions between bands is already over 1 at 0.3 eV, the lowest energy that is looked at, so no onset is given. A clear window, in which it stays under 1 just above the plasmon, is looked for only where the plasmon lies under 5 eV.", "At 633 nm, depending on the polarisation, it reflects 46% across c and 50% along c, a contrast of 4 points.", "The absorption of a small sphere of it in water has no strong, clear peak between 0.5 and 5 eV, but rises to 55 μm² per μm³ by 5 eV. The sphere's plasmon needs ε₁ near −3.5 and a small ε₂.", "From 5.47 eV to 6.34 eV, ε₁ is negative for one polarisation and positive for another, and that is the widest of several such stretches. But to count as hyperbolic it has to be larger in size than ε₂ in both, and no such range is 0.05 eV wide. Within that stretch it comes nearest at 5.68 eV, where ε is 1.0 + 7.5i across c and −0.74 + 7.6i along c."]}, "run_times": {"this_property": ["r²SCAN single point with independent-particle optics (10 atoms, 256 k-points, 128-point k-mesh for the optics, 181 bands, k·p interpolation between the k-points): 2.6 min on 4 vCPUs (AMD EPYC)."]}}